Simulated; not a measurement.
{"formula": "Ag15In4Ga", "space_group": "P4/mmm", "property": "Bader charges", "method": {"name": "r²SCAN, with Bader's analysis of the density", "program": "our DFT code", "known_error": "In our tests on over 100 crystals, our DFT code's and VASP's mean charges of an element differed by 0.01 e in the median, and by about 0.3 e at most, in perchlorates, where our DFT code's match a calculation with all the electrons."}, "notes": ["Sites are numbered by element in the order of the structure's list, and are given only where an element's atoms differ by 0.05 e or more.", "A Bader charge is not an oxidation state: in a salt it's usually smaller, and in an alloy it also counts how the atoms share the space.", "Our own script averages the atoms' charges, and gives any maximum of the density on a bond between two like atoms of a non-metal or metalloid to those atoms.", "Electrons between the atoms, as in an electride, count as an atom's unless the density has a maximum there."], "values": {"mean_charges_e": {"Ag": -0.13, "In": 0.44, "Ga": 0.25}, "charges_of_unlike_sites_e": {"Ag1": -0.07, "Ag2": -0.15, "Ag3": -0.14, "Ag4": -0.15, "Ag5": -0.12, "Ag6": -0.15}, "mean_basin_volumes_Å3": {"Ag": 18.2, "In": 18.4, "Ga": 15.8}}, "structure": {"cell": {"a": 4.179, "c": 20.701}, "sites": [["Ag", "1a", 0, 0, 0], ["Ag", "2e", 0, 0.5, 0.5], ["Ag", "2g", 0, 0, 0.1953], ["Ag", "2g", 0, 0, 0.3986], ["Ag", "4i", 0, 0.5, 0.0944], ["Ag", "4i", 0, 0.5, 0.297], ["In", "2h", 0.5, 0.5, 0.1957], ["In", "2h", 0.5, 0.5, 0.3985], ["Ga", "1c", 0.5, 0.5, 0]], "relaxed_in": "r²SCAN", "starting_structure": "a calculated one from the Alexandria database"}, "ground_state": {"method": "r²SCAN", "program": "our DFT code", "energy_above_hull_meV_per_atom": 19, "magnetic_order": "none"}, "run_times": {"this_property": ["Our DFT code, r²SCAN single point with Bader charges (20 atoms, 576 k-points): 57 s on 16 vCPUs (Intel Xeon)."]}}